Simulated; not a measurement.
{"formula": "SrLa2BeO5", "space_group": "Pna2_1", "property": "electric field gradients and quadrupole couplings", "method": {"name": "r²SCAN", "program": "dft", "known_error": "In our tests on 74 crystals, 83 quadrupole couplings of various elements lay typically 10% from the measured ones, and within 25% four times in five, though small ones can be far off."}, "notes": ["The gradients are for atoms at rest. Vzz is the tensor's principal value of largest size. A coupling is the size of eQVzz/h, for the isotope's tabulated quadrupole moment Q (Stone, IAEA, INDC(NDS)-0833, 2021). A site's number counts its element's sites in the structure's order.", "The remaining notes are on the crystal's structure and ground state.", "The gap in r²SCAN is typically 20 to 30% too narrow, by our tests."], "caution": "Some of these results are doubtful; see the notes after them.", "values": {"sites": {"Sr": {"Vzz_1e21_V_per_m2": 4.23, "asymmetry": 0.74, "isotope": "87Sr", "quadrupole_coupling_size_MHz": 31.2, "highest_NQR_line_MHz": 4.96}, "La1": {"Vzz_1e21_V_per_m2": 7.27, "asymmetry": 0.73, "Vzz_axis": "at 75° to its shortest bond (to O)", "isotope": "139La", "quadrupole_coupling_size_MHz": 36.2, "highest_NQR_line_MHz": 7.32}, "La2": {"Vzz_1e21_V_per_m2": 7.83, "asymmetry": 0.89, "Vzz_axis": "at 50° to its shortest bond (to O)", "isotope": "139La", "quadrupole_coupling_size_MHz": 39.0, "highest_NQR_line_MHz": 7.65}, "Be": {"Vzz_1e21_V_per_m2": -0.16, "asymmetry": 0.79, "isotope": "9Be", "quadrupole_coupling_size_MHz": 0.205, "highest_NQR_line_MHz": 0.113}, "O1": {"Vzz_1e21_V_per_m2": -1.44, "asymmetry": 0.2, "isotope": "17O", "quadrupole_coupling_size_MHz": 0.889, "highest_NQR_line_MHz": 0.264}, "O2": {"Vzz_1e21_V_per_m2": 0.53, "asymmetry": 0.7, "isotope": "17O", "quadrupole_coupling_size_MHz": 0.329, "highest_NQR_line_MHz": 0.092}, "O3": {"Vzz_1e21_V_per_m2": 1.54, "asymmetry": 0.87, "isotope": "17O", "quadrupole_coupling_size_MHz": 0.955, "highest_NQR_line_MHz": 0.258}, "O4": {"Vzz_1e21_V_per_m2": 1.85, "asymmetry": 0.83, "isotope": "17O", "quadrupole_coupling_size_MHz": 1.15, "highest_NQR_line_MHz": 0.312}, "O5": {"Vzz_1e21_V_per_m2": -1.26, "asymmetry": 0.81, "isotope": "17O", "quadrupole_coupling_size_MHz": 0.781, "highest_NQR_line_MHz": 0.213}}}, "structure": {"cell": {"a": 9.71, "b": 6.675, "c": 7.379}, "sites": [["Sr", "4a", 0.1747, 0.082, 0], ["La", "4a", 0.0241, 0.5958, 0.2343], ["La", "4a", 0.1711, 0.0736, 0.4513], ["Be", "4a", 0.1016, 0.8082, 0.7315], ["O", "4a", 0.0123, 0.0177, 0.7303], ["O", "4a", 0.0684, 0.6963, 0.5417], ["O", "4a", 0.0683, 0.6898, 0.9195], ["O", "4a", 0.2247, 0.3381, 0.7381], ["O", "4a", 0.2285, 0.3628, 0.2318]], "relaxed_in": "r²SCAN", "starting_structure": "a calculated one from the Materials Project"}, "ground_state": {"method": "r²SCAN", "program": "dft", "energy_above_hull_meV_per_atom": 0, "magnetic_order": "none"}, "notes_on_the_results": {"notes": ["Where the asymmetry is near 1, Vzz's sign and axis say little."]}, "run_times": {"this_property": ["r²SCAN single point with electric field gradients (36 atoms, 90 k-points): 33 s on 16 vCPUs (Intel Xeon)."]}}